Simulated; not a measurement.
{"formula": "Zn2P2S6", "space_group": "C2/m", "property": "relaxed structure and ground state", "method": {"name": "OFR2", "program": "VASP 6.6.1", "in_general": "The crystal is relaxed with density functional theory in VASP, a plane-wave PAW code, using OFR2, a meta-GGA functional that takes the density's Laplacian in place of the orbitals' kinetic energy, with spin. DFT starts from a learned potential's guess (PET-MAD or PET-OMat) where that lies near the starting structure, and from the starting structure too where the guess goes far. A few collinear magnetic orders are tried wherever a moment survives, and the relaxation keeps the starting symmetry unless such an order lowers it. All this is at 0 K, for perfectly ordered crystals, without zero-point energy, spin–orbit coupling, a Hubbard U or long-range dispersion forces. VASP gives the energies, forces and stresses, and our own optimiser moves the atoms and the cell, with the stress corrected for the finite cutoff. In our tests 14 of 17 magnets with up to four atoms gave a result, for 4 to 38 core-hours each, and most larger ones hadn't after three hours on 16 CPUs. Its stress missed its energy's slope by enough to move the volumes of elemental H, Mn and Fe by 4 to 5%, and its forces on Zr were noisy by up to 0.08 eV/Å. Two elements that it doesn't take here converged in it to energies that seem too low by over 0.1 eV per atom, and a compound could do the same.", "caveats": ["In our tests this functional took one or more elements, which it isn't run on, to energies that seem too low by over 0.1 eV per atom. A compound could do the same."]}, "notes": ["Its formula, as written here, counts as 2 formula units."], "values": {"volume_Å3_per_atom": 20.01, "density_g_per_cm3": 3.2, "formation_energy_eV_per_atom": -0.455, "band_gap_eV": 2.17, "least_direct_gap_eV": 2.56, "magnetic_order": "none"}, "structure": {"cell": {"a": 5.932, "b": 10.279, "c": 6.849, "beta": 106.57}, "sites": [["Zn", "4g", 0, 0.1671, 0], ["P", "4i", 0.4443, 0, 0.8327], ["S", "4i", 0.2474, 0, 0.2433], ["S", "8j", 0.2473, 0.3335, 0.2434]], "relaxed_in": "OFR2", "starting_structure": "a calculated one from the Materials Project", "before_relaxation": {"space_group": "C2/m", "cell": {"a": 6.011, "b": 10.41, "c": 7.493, "beta": 105.37}, "sites": [["Zn", "4g", 0, 0.167, 0], ["P", "4i", 0.4493, 0, 0.847], ["S", "4i", 0.245, 0, 0.2236], ["S", "8j", 0.2384, 0.3355, 0.2238]]}}, "notes_on_the_results": {"notes": ["Relaxed Zn₂P₂S₆ (its formula unit is taken as ZnPS₃): space group C2/m, 10 atoms in the primitive cell, 20.01 Å³ per atom, 3.20 g/cm³", "Neighbours: Zn has 6 S (4 at 2.54 and 2 at 2.55 Å) [ZnS₆ octahedron, angles 85 to 95°]. P has 3 S at 2.04 Å and 1 P at 2.20 Å. S1 has 1 P at 2.04 Å and 2 Zn at 2.55 Å. S2 has 1 P at 2.04 Å and 2 Zn at 2.54 Å. The shortest Zn–Zn distance is 3.42 Å.", "The strongest bonds, judged by their lengths, form layers, and the shortest contact between those is P–S at 3.87 Å.", "Formation energy: −0.455 eV per atom, from hcp Zn (space group P6_3/mmc), black P (space group Cmce; measured enthalpies usually start from red P or else from white P, which lies higher) and orthorhombic S₈ (space group Fddd).", "Magnetism: no moments survive from a start with parallel spins.", "Band gap (OFR2): 2.17 eV, indirect, from a point near k = (0.34, 0.98, −0.37) to Γ. The least direct gap is 2.56 eV, at a point near k = (0.33, 1, −0.27). Here k is in the reciprocal axes of the conventional cell."]}, "run_times": {"this_calculation": ["VASP, OFR2 single point (10 atoms, 3×3×3 k-mesh, spin-polarised, light settings): 2.1 min on 4 vCPUs (AMD EPYC).", "The learned potential PET-OMat, finite-difference Hessian to precondition DFT's relaxation, 2 runs (10 atoms): 8 to 9 s each on 4 vCPUs (AMD EPYC).", "VASP, OFR2 relaxation, 2 runs (10 atoms): 3.0 min (3×3×3 k-mesh, 4 steps) and 3.0 min (100 k-points, 3 steps) on 16 vCPUs (AMD EPYC).", "VASP, OFR2 single point with band energies (10 atoms, 48 k-points, bands at 244 k-points): 5.8 min on 16 vCPUs (AMD EPYC).", "Together these used 3.3 vCPU-hours."]}}